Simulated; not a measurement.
{"formula": "BaAgCoF6", "space_group": "P1", "property": "band gap and magnetic moments under pressure", "method": {"name": "r²SCAN+U (U = 2.3 eV on Co), from cells of slightly less and more volume with the shape and atoms relaxed, at 0 K", "program": "dft", "known_error": "In our tests of r²SCAN on nine mostly stiff crystals without moments, the gap's dE/d ln V was on average 1.0 eV from the measured one and its dE/dP 7 meV per GPa, though a soft crystal's error per GPa can be many times that, and those tests say nothing of a magnet's slopes."}, "notes": ["The remaining notes are on the crystal's structure and ground state.", "In our tests on five chlorides and bromides, the gap in r²SCAN with a U was up to 1.5 eV too narrow. We have tested no fluoride, whose gap may be several eV too narrow.", "r²SCAN+U can choose the wrong magnetic order, or give one to a crystal that really has none.", "With a U, an order of the d orbitals can distort a crystal far more than it really does."], "caution": "Some of these results are doubtful; see the notes after them.", "structure": {"cell": {"a": 4.513, "b": 5.594, "c": 5.594, "alpha": 61.21, "beta": 89.8, "gamma": 89.51}, "sites": [["Ag", "1a", 0, 0, 0], ["Ba", "1a", 0.53, 0.6694, 0.6748], ["Co", "1a", 0.2258, 0.3326, 0.3377], ["F", "1a", 0.0101, 0.9944, 0.545], ["F", "1a", 0.0118, 0.4475, 0.9959], ["F", "1a", 0.4558, 0.6684, 0.1509], ["F", "1a", 0.4593, 0.1963, 0.6709], ["F", "1a", 0.4742, 0.1533, 0.2071], ["F", "1a", 0.9977, 0.5378, 0.4512]], "relaxed_in": "r²SCAN+U (U = 2.3 eV on Co)", "starting_structure": "a calculated one from the Alexandria database"}, "values": {"gap_slope_with_pressure_meV_per_GPa": null, "gap_slope_with_log_volume_eV": null, "least_direct_gap_slope_with_log_volume_eV": -0.61, "log_moment_slope_with_log_volume": 0.02, "hydrostatic_bulk_modulus_GPa": 40.3}, "ground_state": {"method": "r²SCAN+U", "program": "dft", "energy_above_hull_meV_per_atom": 20, "band_gap_eV": 1.7, "magnetic_order": "antiferromagnetic"}, "notes_on_the_results": {"notes": ["With 2% less and more volume (steps of 0.02 in ln V), and the shape and atoms relaxed, in the same magnetic order, the pressure changes by +0.91 and −0.70 GPa, which is a bulk modulus of 40.3 GPa. Each 1% of volume changes a by 0.61%, b by 0.20% and c by 0.20%, and the angles too.", "The r²SCAN+U gap changes by +13 meV when squeezed and by −29 meV when stretched. Those make no single slope, as the top of the valence bands moves to another k-point when stretched. The squeezed side alone gives a dE/d ln V of −0.66 eV and the stretched side −1.43, and neither counts as a result.", "The least direct gap changes by +9 meV when squeezed and by −15 meV when stretched, so its dE/d ln V is −0.61 eV and its dE/dP is 15.2 meV per GPa. The two sides differ, so that slope is rough.", "The integral of the spin density's size, which is 0.45 μB per atom, changes by −0.06% when squeezed and by +0.03% when stretched, so d ln m/d ln V is 0.02.", "A slope of under 1 eV in the volume is within the method's error, so even its sign is unsure.", "The remaining notes are on the crystal's structure and ground state.", "The crystal's relaxation began in space group P312 with 9 atoms in the primitive cell, and didn't keep that symmetry.", "Against the structure on which the magnetic orders were first compared, the lowest one's relaxation strains the crystal by up to 1.3% and shifts atoms by up to 0.84 Å."]}, "run_times": {"this_property": ["r²SCAN+U relaxation in a fixed cell, 11 runs (18 atoms, 160 k-points, spin-polarised): from 26 s (1 step) to 3.6 min (6 steps) on 16 vCPUs, summing to 17 min.", "r²SCAN+U single point with band energies, 3 runs (18 atoms, 160 k-points, spin-polarised): from 28 s (bands at 61 k-points) to 94 s (bands at 60 k-points) on 16 vCPUs (AMD EPYC), summing to 3.3 min.", "Together these used 5.5 vCPU-hours."]}}